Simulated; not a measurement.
{"formula": "La4CoRh", "space_group": "C2/m", "property": "a calculation that gave no result", "of": {"calculation": "the spins' linear response", "settings": {"transition": "Curie", "functional": "r2SCAN"}}, "method": {"name": "the spins' linear response, for the crystal as relaxed in r²SCAN", "program": "dft"}, "notes": ["The remaining notes are on the crystal's structure and ground state.", "r²SCAN puts the magnetic metals Cr, Fe and Co too low in energy beside many of their compounds, so one that has been made can seem unstable, most of all where that element is among its competing phases."], "caution": "The crystal's structure or ground state is in some doubt; see the notes after the results.", "structure": {"cell": {"a": 12.442, "b": 4.2, "c": 7.253, "beta": 101.31}, "sites": [["La", "4i", 0.1203, 0, 0.3639], ["La", "4i", 0.3816, 0, 0.1177], ["Co", "2a", 0, 0, 0], ["Rh", "2d", 0, 0.5, 0.5]], "relaxed_in": "r²SCAN", "starting_structure": "a calculated one from the Alexandria database"}, "ground_state": {"method": "r²SCAN", "program": "dft", "energy_above_hull_meV_per_atom": 62, "magnetic_order": "ferromagnetic"}, "notes_on_the_results": {"notes": ["The calculation in r²SCAN gave no ordering temperature. The response couldn't be completed, as happens where a moment dies on the finer mesh or the state is unstable, so there are no values.", "The remaining notes are on the crystal's structure and ground state.", "DFT often gives a metal weak moments that the real one lacks, so this one's may not be real."]}, "run_times": {"this_calculation": ["r²SCAN single point (6 atoms, 80 k-points, spin-polarised, light settings): 17 s on 4 vCPUs (AMD EPYC).", "r²SCAN single point with exchange couplings, stopped by an error (6 atoms, 560 k-points, spin-polarised): 1.8 min on 16 vCPUs (AMD EPYC).", "Together these used 29 vCPU-minutes."]}}